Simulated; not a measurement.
{"what": "Modifying a surface, as before an etch: added HF, on fluorinated MgO(111), with 13.1 bridging F per nm²", "coverage": "2 HF molecules in the cell, which is 2.2 per nm², or 1/6 for each (1×1) cell of the unreconstructed face", "series": "The coverage changes, through 1, 2, 4, 6 and 8 in the cell.", "method": "Plane-wave PAW DFT in our DFT code, with a smooth cutoff centred on 570 eV, a Γ-centred 2×2 mesh, a dipole correction, and Gaussian smearing of 0.02 eV, extrapolated to zero. Slabs and gases were relaxed in r²SCAN+rVV10. RPBE, rev-vdW-DF2 and HSE06 are single points on the r²SCAN+rVV10 structures and lattice, and of those only rev-vdW-DF2 has dispersion. The cell keeps the untreated lattice, so a modified layer can be strained. Energies have no zero-point, thermal or spin–orbit terms, and none is a barrier. Each slab's energy had a search for lower electronic states, spin-polarised ones included (a lighter one in HSE06). Each gas is the lowest of a few shapes, in each functional's own lowest spin, which needn't be the measured ground state.", "starting_surface": "Mg₃₆F₂₄O₂₄, over 91.5 Å². The slab was cut from the bulk crystal, with 3 layers of Mg, of which the lowest is held. Its outer plane is of F. Its back has the same ending, which is held too.", "search": "Basin hopping with short anneals, on the learned potentials PET-MAD-XS and PET-MAD-S (1.6), which have no spin, tried 4,044 structures, with the added atoms on the surface, in its bonds and beneath it. From the lowest, 200 more were tried on another learned potential. The lowest structures at a neighbouring coverage (after a further search) were also tried here, first on a learned potential. The surface's own atoms could move, but none was added or lost. A structure didn't count if a molecule had come off (but for a hydride that hydrogen bonds hold), if two like added atoms had bonded, if one lay among the held atoms, or if it stood over 6 Å above the starting top. DFT calculated 20 of them and relaxed 14, with PET-MAD-S choosing the optimiser's steps. The lowest in this cell needn't be the real surface's form, nor one that it can reach.", "known_errors": "This surface's values haven't been checked against measurements. On elemental metals, r²SCAN+rVV10 overbound 14 measured adatoms by a mean 12% of their bonds (0.41 eV), and RPBE erred by 5%. Against nine measured enthalpies of reactions among main-group gases, the bare electronic energies were off by a mean 2% (0.16 eV) in r²SCAN+rVV10, 8% in RPBE, 5% in rev-vdW-DF2 and 2% in HSE06. Against four of tungsten's fluorides, which also lack spin–orbit coupling, r²SCAN+rVV10 overbound by a mean 7% (0.9 eV). Removal energies haven't been checked against measurements, and aren't etch rates. They can jump by several eV between coverages, with how well the hole heals. Of about 1,600 whose remaining atoms another calculation also reached, a fifth were over 10% lower with the rest in its lowest known form. RPBE's removal energies can be far below the others'. In one test each on Si, TiN and HfO₂, relaxing the slabs in RPBE at its own volume raised them by 1, 5 and 19% (up to 0.65 eV), which closed under a fifth of that difference. A second search, twice as hard and from another seed, ended over 0.05 eV a cell above or below the first in 3 of 78 plain overlayers, and in 33 of 76 rebuilt layers. Those 33 differed by a median 3% of the mean reaction energy (0.04 eV), and four by over 10%. On the same structures and one k-point, VASP differed from our DFT code by a mean 0.7% in both 173 reaction energies (0.01 eV) and 100 removal energies (0.03 eV).", "lowest_structure_in_r²SCAN+rVV10": "The added atoms lie on the surface, and break none of its back bonds. Still whole: 2 of the 2 HF.", "reaction_energies_eV (negative is downhill)": [{"reaction": "HF(g) → HF(surface, split or whole)", "mean_from_the_starting_surface": {"r²SCAN+rVV10": -0.3, "RPBE": -0.06, "rev-vdW-DF2": -0.24, "HSE06": -0.17}, "methods_on_its_sign": "they agree", "mean_from_1_to_2_in_the_cell": {"r²SCAN+rVV10": -0.44, "RPBE": -0.1, "rev-vdW-DF2": -0.35, "HSE06": -0.27}}], "taking_off_an_atom": {"about": "The energy to take one atom of the surface into the gas, alone or with ligands from within 5 Å. PET-MAD-S ranked up to 12 unlike atoms that have enough within that reach, mostly with only their own and the nearest others, and DFT relaxed what the easiest of those left behind. That had no further search, so each value is an upper bound on its reaction's energy in this cell. A lone atom was taken from a modified site. Bonds and moves are net changes, since a like atom can drop into the hole. Only these products were tried.", "from_this_surface": [{"leaves_as": "MgF₂(g)", "its_unpaired_electrons_in_r²SCAN+rVV10": 0, "energy_eV": {"r²SCAN+rVV10": 5.0, "RPBE": 3.69, "rev-vdW-DF2": 4.37, "HSE06": 4.52}, "methods_on_the_sign": "they agree", "bonds_cut": {"Mg–O": 3, "Mg–F": 3, "F–H": 2}, "net_bonds_gained_by_the_rest": {"F–H": 2}, "its_ligands": "It had 2 of its 2 ligands, but by the net change it left 2 of those behind, and took 2 from other atoms.", "atoms_tried": 4, "largest_move_of_the_rest_Å": 3.19}, {"leaves_as": "H₂O(g)", "its_unpaired_electrons_in_r²SCAN+rVV10": 0, "energy_eV": {"r²SCAN+rVV10": 3.93, "RPBE": 1.93, "rev-vdW-DF2": 3.25, "HSE06": 3.19}, "methods_on_the_sign": "they agree", "bonds_cut": {"Mg–O": 6, "F–H": 2}, "net_bonds_gained_by_the_rest": {"Mg–F": 4, "Mg–O": -6}, "its_ligands": "It had none of its 2 ligands, and took 2 from other atoms.", "atoms_tried": 1, "largest_move_of_the_rest_Å": 2.17, "with_the_rest_in_its_lowest_known_form": {"about": "Another calculation reached a lower structure of the remaining atoms, as the surface with O replaced by 2 F (1 in the cell). Getting there from this one may take several hops, which weren't calculated.", "energy_eV": {"r²SCAN+rVV10": 0.49, "RPBE": -0.37, "rev-vdW-DF2": 0.24, "HSE06": 0.18}}}]}, "the_modified_layer": {"about": "All in r²SCAN+rVV10, as means over each group. For the surface's own atoms, two numbers are the values before and after the modification. Bonds are judged by distance. A back bond joins two of the starting surface's atoms, other than H and terminal groups, and counts as broken once it's 25% longer or another atom has gone into it. ICOHP (more negative for a stronger covalent bond, and not a bond energy) and the bond order ICOBI come from our DFT code's own, still provisional projection, and compare only between bonds of the same elements. Bader's charges are left out where their basins are in doubt. Löwdin's depend on the projection, and show only trends. An H on an anion can lie near enough to Mg to count as bonded to it, here and in the removals, which is only a contact.", "added_atoms": [{"atoms": "2 F, bonded to 1 H", "height_over_those_Å": 0.31, "Bader_charge_e": -0.76, "Löwdin_charge_e": -0.46, "F–H": {"length_Å": 0.937, "ICOHP_eV": -9.34, "ICOBI": 0.66}}, {"atoms": "2 H, bonded to 1 F", "height_over_those_Å": -0.31, "Bader_charge_e": 0.75, "Löwdin_charge_e": 0.49, "H–F": {"length_Å": 0.937, "ICOHP_eV": -9.34, "ICOBI": 0.66}}], "lowest_and_highest_added_atom_over_the_starting_top_Å": [1.67, 2.51], "mean_distance_to_the_nearest_like_added_atom_Å": {"F": 2.63, "H": 2.24}, "broken_back_bonds_in_the_cell": 0, "held_by_hydrogen_bonds_alone": {"HF": 2}}, "levels_eV": {"about": "The edges are the highest filled and lowest empty levels on the mesh, from the vacuum over the top face. The whole slab's are often states of its untreated back, so the upper half's take only levels with a third or more of their weight above about the starting slab's middle, and can jump by 1 eV or more as a level crosses that share. They are a thin slab's, which may be surface states, and aren't the bulk's ionisation energy or electron affinity.", "edges": {"r²SCAN+rVV10": {"before": {"whole_slab": [-8.13, -1.89], "upper_half": [-8.13, -1.89]}, "after": {"whole_slab": [-8.7, -2.46], "upper_half": [-8.7, -2.46]}}, "HSE06": {"before": {"whole_slab": [-8.96, -1.81], "upper_half": [-8.96, -1.81]}, "after": {"whole_slab": [-9.54, -2.37], "upper_half": [-9.54, -2.37]}}}, "rise_of_the_vacuum_level_over_the_held_atoms'_potential": {"r²SCAN+rVV10": 0.57, "RPBE": 0.57, "rev-vdW-DF2": 0.57, "HSE06": 0.58}}, "other_structures": {"others_that_r²SCAN+rVV10_relaxed_to_within_0.01_to_0.2_eV_a_cell": 2, "some_with_other_sites_or_bonds (which needn't be the next lowest)": [{"r²SCAN+rVV10_energy_above_this_one_eV_a_cell": 0.12, "added_atoms": "1 F bonded to 1 H and 1 Mg; 1 F bonded to 1 Mg; 1 H bonded to 1 F; 1 H bonded to 1 O. Broken bonds of the surface's own: 3."}]}, "structure": {"about": "Relaxed in r²SCAN+rVV10, in Cartesian Å, and without its 36 deepest atoms.", "cell": [[10.276, 0.0, 0.0], [-5.138, 8.899, 0.0], [0.0, 0.0, 26.0]], "added": ["F 8.12 2.19 11.28", "H 7.27 0.73 11.16", "F 1.67 8.84 10.96", "H 8.33 2.56 10.45"], "others": ["F 8.56 2.96 8.82", "F 3.42 0.00 8.78", "F 3.43 5.93 8.78", "F -1.72 5.92 8.77", "F 0.84 4.44 8.77", "F 3.42 2.97 8.77", "F -4.28 7.42 8.77", "F 0.84 1.49 8.77", "F 6.00 4.45 8.77", "F 6.00 1.52 8.77", "F 8.59 0.02 8.77", "F 0.84 7.39 8.76", "Mg 1.71 8.90 7.88", "Mg 4.28 1.49 7.82", "Mg 4.28 7.42 7.82", "Mg -0.86 7.42 7.82", "Mg 1.71 5.93 7.82", "Mg 1.71 0.00 7.82", "Mg 4.28 4.45 7.82", "Mg 1.71 2.97 7.82", "Mg 6.85 5.94 7.82", "Mg -0.85 4.46 7.80", "Mg 6.84 2.97 7.78", "Mg -0.85 1.48 7.78", "O 2.57 7.42 6.61", "O 5.14 0.01 6.61", "O 7.71 1.49 6.61", "O -2.57 4.45 6.60", "O -0.01 2.97 6.60", "O 2.56 1.49 6.60", "O 2.56 4.45 6.60", "O -2.57 7.42 6.60", "O 5.14 5.93 6.60", "O 0.00 5.93 6.59", "O 5.13 2.97 6.59", "O 0.00 0.00 6.59", "Mg 0.86 7.42 5.40", "Mg 5.99 1.48 5.39", "Mg 3.42 8.90 5.39", "Mg 3.43 0.00 5.39", "Mg 3.42 5.94 5.39", "Mg 3.42 2.97 5.39", "Mg 5.99 7.42 5.39", "Mg 0.86 4.46 5.39", "Mg -1.71 5.94 5.39", "Mg 5.99 4.45 5.38", "Mg 0.86 1.48 5.38", "Mg 8.56 2.97 5.38"]}, "run_times": ["r²SCAN+rVV10 relaxation of the starting surface in our DFT code, with other functionals' single points (84 atoms): 202 s on 16 vCPUs (AMD EPYC).", "r²SCAN+rVV10 relaxations of a gas in our DFT code, with other functionals' single points, 3 runs (2 to 3 atoms): 746 to 1,851 s each on 8 vCPUs (AMD EPYC, Intel Xeon).", "relaxations with the treatment undone, on the learned potential PET-MAD-S (1.6): 14 s on 16 vCPUs (Intel Xeon 6975P-C).", "HSE06 single points in our DFT code, from r²SCAN+rVV10's states (84 atoms): 457 s on 32 vCPUs (AMD EPYC).", "basin hopping on the learned potentials PET-MAD-XS and PET-MAD-S (1.6), 4 runs (88 atoms): 741 to 1,307 s each on 16 vCPUs (AMD EPYC, Intel Xeon).", "random changes to structures, with no calculation: 8 s on 4 vCPUs (AMD EPYC).", "relaxations with a learned potential, and not DFT, 3 runs (88 atoms): 3 to 26 s each on one shared H100.", "r²SCAN+rVV10 relaxations of a coverage's candidates in our DFT code, with other functionals' single points (88 atoms): 1,295 s on 16 vCPUs (AMD EPYC).", "r²SCAN+rVV10 relaxations of the surfaces that products leave behind, in our DFT code, with other functionals' single points (85 atoms): 486 s on 16 vCPUs (AMD EPYC).", "HSE06 single points in our DFT code, from r²SCAN+rVV10's states (88 atoms): 56 s on one H100."]}